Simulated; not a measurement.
{"formula": "RhPO4", "space_group": "Imma", "property": "phonon spectrum", "method": {"name": "harmonic phonons by finite displacements in r²SCAN", "program": "The DFT code for the forces and phonopy 4.13 for the interpolation, with our own scripts for the force constants and sums", "known_error": "In our tests of r²SCAN on insulators without moments, the highest optical frequency at Γ, without any longitudinal shift, was typically 1.3% from the measured one (91 crystals) and the entropy at 298 K 1.2% (62), with nine in ten within about 6 and 4%, but one soft polar mode was 30% too low."}, "notes": ["The force constants are from frozen waves at 5 distinct wavevectors, on a superlattice that is at least 12 Å across.", "The LO–TO splitting is from Born charges and ε∞ found by perturbation theory with r²SCAN.", "The optical frequencies at Γ are without the shift of the longitudinal modes.", "The sums over the modes are given whether or not the crystal survives to each temperature, and leave out anharmonicity and thermal expansion.", "An instability between the calculated wavevectors could be missed, as could a weak one to a uniform strain.", "The Debye temperature is that of a Debye spectrum with the same mean frequency, and can lie far from the usual one, which rests on the sound waves.", "The dispersion's lines are in the reciprocal axes of the conventional cell, and run from Γ up to the wave that doubles the primitive cell. A point with * is interpolated, which is least sure for the lowest branches, and can make a real mode imaginary. At ζ = 0 the longitudinal modes have their shift for that direction. Only the lowest and the highest modes are listed, and … stands for the rest.", "Wavevectors q are in the reciprocal axes of the conventional cell. After ≡ comes the shortest equivalent one.", "The remaining notes are on the crystal's structure and ground state.", "In our tests on compounds of Rh, Ir, Pd, Pt or Au with oxygen or a halogen, the gap in r²SCAN was typically 30 to 50% narrower than HSE06's, which may itself be too wide."], "structure": {"cell": {"a": 10.419, "b": 13.165, "c": 6.413}, "sites": [["Rh", "4a", 0, 0, 0], ["Rh", "8g", 0.25, 0.1314, 0.25], ["P", "4e", 0, 0.25, 0.0808], ["P", "8g", 0.25, 0.5758, 0.25], ["O", "8h", 0, 0.1535, 0.9522], ["O", "8i", 0.1223, 0.25, 0.2267], ["O", "16j", 0.1373, 0.0069, 0.2223], ["O", "16j", 0.2243, 0.1386, 0.5604]], "relaxed_in": "r²SCAN", "starting_structure": "a calculated one from the Materials Project"}, "values": {"has_imaginary_modes": false, "highest_frequency_cm-1": 1270, "optical_frequencies_at_gamma_cm-1": [89, 106, 112, 141, 152, 155, 156, 157, 169, 173, 179, 194, 201, 204, 207, 214, 220, 222, 228, 237, 241, 242, 248, 248, 249, 252, 255, 266, 270, 276, 280, 297, 302, 308, 313, 316, 321, 326, 342, 346, 365, 372, 399, 401, 406, 409, 412, 418, 421, 435, 440, 440, 444, 455, 459, 471, 472, 512, 513, 516, 537, 538, 539, 542, 554, 556, 556, 560, 580, 588, 591, 596, 599, 618, 631, 649, 656, 660, 669, 670, 692, 786, 793, 831, 856, 858, 862, 874, 880, 883, 894, 908, 919, 1024, 1062, 1088, 1135, 1146, 1147, 1161, 1161, 1168, 1170, 1171, 1176], "highest_longitudinal_frequency_at_gamma_cm-1": 1259, "frequencies_at_zone_boundary_cm-1": {"q = (0, 0, 1) ≡ (0, 1, 0)": [63, 68, 84, 89, 102, 107, 116, 131, 136, 139, 162, 166, 174, 194, 198, 207, 211, 217, 217, 221, 225, 228, 232, 236, 237, 246, 246, 251, 256, 258, 266, 269, 280, 283, 290, 292, 301, 320, 326, 332, 333, 337, 350, 354, 383, 392, 395, 396, 402, 413, 414, 414, 432, 443, 443, 453, 456, 458, 468, 472, 516, 518, 519, 526, 541, 547, 548, 548, 560, 562, 563, 577, 581, 594, 600, 604, 621, 623, 649, 654, 665, 669, 686, 708, 789, 795, 822, 837, 861, 873, 883, 884, 885, 903, 922, 927, 1027, 1067, 1087, 1138, 1142, 1151, 1162, 1167, 1169, 1169, 1178, 1179], "q = (1/2, 1/2, 0)": [66, 66, 88, 88, 111, 111, 124, 124, 148, 148, 149, 149, 186, 186, 207, 207, 215, 215, 216, 216, 224, 224, 233, 233, 239, 239, 245, 245, 256, 256, 272, 272, 281, 281, 287, 287, 317, 317, 326, 326, 337, 337, 347, 347, 385, 385, 401, 401, 413, 413, 418, 418, 437, 437, 447, 447, 458, 458, 465, 465, 518, 518, 529, 529, 537, 537, 550, 550, 557, 557, 574, 574, 589, 589, 610, 610, 613, 613, 654, 654, 669, 669, 686, 686, 806, 806, 820, 820, 874, 874, 881, 881, 904, 904, 917, 917, 1036, 1036, 1137, 1137, 1146, 1146, 1162, 1162, 1164, 1164, 1175, 1175], "q = (1/2, 0, 1/2)": [73, 86, 115, 118, 126, 137, 142, 144, 146, 153, 166, 171, 172, 176, 188, 190, 200, 202, 207, 213, 221, 241, 242, 243, 248, 255, 256, 264, 265, 276, 282, 284, 294, 298, 300, 311, 313, 316, 331, 331, 335, 343, 346, 357, 374, 384, 387, 390, 396, 401, 409, 415, 419, 430, 445, 449, 450, 458, 465, 469, 514, 517, 528, 533, 546, 547, 547, 559, 561, 570, 571, 573, 581, 598, 600, 600, 622, 626, 653, 654, 671, 674, 686, 688, 791, 792, 829, 843, 857, 864, 879, 885, 889, 905, 910, 913, 1026, 1066, 1088, 1102, 1105, 1107, 1115, 1164, 1231, 1234, 1254, 1261], "q = (0, 1/2, 1/2)": [90, 97, 106, 123, 127, 131, 147, 149, 156, 162, 163, 164, 170, 173, 176, 182, 198, 206, 217, 218, 227, 228, 233, 236, 244, 251, 252, 256, 281, 290, 290, 291, 294, 298, 301, 304, 306, 323, 324, 331, 331, 343, 345, 346, 383, 384, 391, 393, 395, 400, 410, 411, 425, 431, 443, 450, 458, 459, 462, 462, 515, 516, 532, 534, 544, 545, 548, 560, 561, 564, 564, 582, 590, 592, 609, 611, 612, 615, 651, 660, 668, 677, 685, 691, 800, 805, 813, 824, 871, 874, 882, 884, 884, 905, 907, 907, 1035, 1037, 1104, 1105, 1107, 1108, 1140, 1141, 1231, 1234, 1251, 1265]}, "dispersion_cm-1": {"(ζ, 0, 0)": {"ζ = 0": [0, 0, 0, 89, 106, 112, 141, 152, 155, 156, 157, 169, 173, 179, 194, 201, 204, "…", 1161, 1168, 1170, 1171, 1176], "ζ = 1/2*": [51, 58, 83, 101, 104, 107, 117, 132, 141, 144, 166, 167, 167, 181, 199, "…", 1167, 1168, 1171, 1171, 1177], "ζ = 1": [63, 68, 84, 89, 102, 107, 116, 131, 136, 139, 162, 166, 174, 194, 198, "…", 1167, 1169, 1169, 1178, 1179]}, "(0, ζ, 0)": {"ζ = 0": [0, 0, 0, 89, 106, 112, 141, 152, 155, 156, 157, 169, 173, 179, 196, 201, 204, "…", 1168, 1170, 1171, 1176, 1178], "ζ = 1/2*": [39, 47, 78, 95, 110, 110, 115, 140, 142, 148, 153, 166, 189, 192, 200, "…", 1163, 1164, 1173, 1176, 1179], "ζ = 1": [63, 68, 84, 89, 102, 107, 116, 131, 136, 139, 162, 166, 174, 194, 198, "…", 1167, 1169, 1169, 1178, 1179]}, "(0, 0, ζ)": {"ζ = 0": [0, 0, 0, 89, 106, 112, 141, 152, 155, 156, 157, 169, 173, 179, 194, 201, 204, "…", 1161, 1168, 1170, 1176, 1259], "ζ = 1/2*": [90, 93, 108, 114, 121, 136, 137, 143, 147, 160, 169, 171, 172, 174, 184, "…", 1168, 1231, 1234, 1252, 1267], "ζ = 1": [63, 68, 84, 89, 102, 107, 116, 131, 136, 139, 162, 166, 174, 194, 198, "…", 1167, 1169, 1169, 1178, 1179]}}, "density_of_states": {"bin_width_cm-1": 100, "percent_of_modes": [2, 13, 18, 12, 11, 13, 9, 1, 7, 3, 2, 6, 2]}, "mean_frequency_cm-1": 509, "mean_frequency_by_element_cm-1": {"Rh": 258, "P": 621, "O": 544}, "debye_temperature_of_the_mean_frequency_K": 977, "widest_gap_cm-1": 78, "branch_groups": [{"branches": 60, "range_cm-1": [0, 478], "kinetic_energy_percent": {"O": 60, "Rh": 28, "P": 12}}, {"branches": 18, "range_cm-1": [510, 633], "kinetic_energy_percent": {"O": 77, "P": 17}}, {"branches": 6, "range_cm-1": [649, 708], "kinetic_energy_percent": {"O": 81, "P": 16}}, {"branches": 12, "range_cm-1": [786, 966], "kinetic_energy_percent": {"O": 77, "P": 22}}, {"branches": 2, "range_cm-1": [1024, 1068], "kinetic_energy_percent": {"O": 80, "P": 20}}, {"branches": 10, "range_cm-1": [1087, 1270], "kinetic_energy_percent": {"O": 66, "P": 34}}], "zero_point_energy_meV_per_atom": 94.7, "vibrational_free_energy_meV_per_atom": {"50 K": 95, "100 K": 94, "200 K": 88, "298 K": 77, "600 K": 11, "1000 K": -127}, "vibrational_entropy_J_per_K_mol_atoms": {"50 K": 0.6, "100 K": 2.7, "200 K": 8.4, "298 K": 13.9, "600 K": 27.1, "1000 K": 38.6}, "isochoric_heat_capacity_J_per_K_mol_atoms": {"50 K": 1.4, "100 K": 5.2, "200 K": 11.6, "298 K": 15.8, "600 K": 21.5, "1000 K": 23.5}, "isochoric_specific_heat_at_298_K_J_per_g_K": 0.48, "mean_on_site_force_constant_N_per_m": {"Rh": 525, "P": 929, "O": 364}, "rms_displacement_along_one_axis_at_298_K_Å": {"Rh": 0.054, "P": 0.06, "O": 0.078}, "rms_displacement_along_one_axis_at_0_K_Å": {"Rh": 0.029, "P": 0.038, "O": 0.053}, "rms_displacement_by_axis_at_298_K_Å": {"Rh": {"a": 0.054, "b": 0.053, "c": 0.055}, "P": {"a": 0.062, "b": 0.058, "c": 0.058}, "O": {"a": 0.084, "b": 0.074, "c": 0.077}}}, "ground_state": {"method": "r²SCAN", "program": "dft", "energy_above_hull_meV_per_atom": 0, "magnetic_order": "none"}, "notes_on_the_results": {"notes": ["The zone's boundary is listed only where a wave doubles the cell. The softest mode there has 57% of its kinetic energy on Rh, 31% on O and 12% on P, and moves the atoms mostly along c."]}, "run_times": {"this_property": ["r²SCAN single point, 138 runs: from 26 s (36 atoms, 64 k-points) to 2.0 min (72 atoms, 32 k-points) on 16 vCPUs (AMD EPYC), summing to 2.3 h.", "r²SCAN DFPT permittivity and Born charges with their ground state (36 atoms, 45 k-points, further k-points of its own for the field's response): 97 s on 16 vCPUs (AMD EPYC).", "phonopy, phonon spectrum and thermal properties from given force constants (36 atoms): 10 s on 4 vCPUs (AMD EPYC).", "phonopy, phonon density of states from given force constants (36 atoms): 5 s on 4 vCPUs (AMD EPYC).", "phonopy, phonon dispersion from given force constants (36 atoms): 2 s on 4 vCPUs (AMD EPYC).", "Together these used 38 vCPU-hours."]}}